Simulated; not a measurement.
{"stack_from_the_bottom_up": "NiSi(010) | 4 atomic planes of Ta(110) | NiSi(010)", "subject": "The electrical resistance and the adhesion of a thin crystalline layer between two conductors, as at the floor of a via in a chip's wiring.", "series": ["Conductors on both sides of 4 atomic planes of Ta(110) (what changes is the conductor, and with it the match of the lattices)", "NiSi(010) | 4 atomic planes of Ta(110) | another conductor (what changes is that conductor, and with it the match of the lattices)", "Liners between two crystals of NiSi(010) (what changes is the liner, which is one sheet, a film of about 1 nm, or a few such films)"], "method": {"structure": "Plane-wave PAW r²SCAN in our DFT code, at 0 K, with a smooth cutoff centred on 480 eV and no spin–orbit coupling. The slab has 220 atoms and 85 Å², with vacuum beyond it and a dipole correction. Its crystals share one plane lattice, at which each bulk was relaxed along the normal. Each lead's outer planes keep that bulk's spacing, and the upper ones move as one block. The rest was relaxed with 10 k-points in the plane and 0.2 eV of Gaussian smearing, without spin.", "search": "The learned potentials PET-MAD-XS and PET-MAD proposed forms, in 2,520 relaxations and short anneals. Those varied each crystal's translation and twin, and the number of each lead's atoms at its face (by whole formula units), which come from or go to its bulk. The first, independent searches ended 0.27 and 0.28 J/m² over PET-MAD's lowest, and others went on from their forms, so a lower one may well exist. r²SCAN relaxed 6 forms, and the lowest that kept both leads' crystals whole is given. The faces, their terminations and orientation, and the repeat were chosen, and not searched. The interfaces were kept sharp, so mixing and reaction weren't tried.", "resistance": "Landauer transmission at zero bias between two semi-infinite perfect crystals, from plane-wave PAW DFT in our DFT code, in r²SCAN, PBEsol and LAK (the meta-GGA of Lebeda, Aschebrock and Kümmel), all on one structure. The junction's potential comes from a slab of 364 atoms, with about 15 Å or more of each crystal, k-points that span 38 Å or more, a Gaussian smearing of 0.1 eV and no search for lower electronic states. Each crystal's potential comes from a bulk run of its own. The plane waves fade out smoothly around 480 eV in r²SCAN, 360 eV in PBEsol and 570 eV in LAK. The conductance per area, G, is averaged over the electrons' energies at 300 K, with the atoms at rest, and is summed over 521 inequivalent k-points in r²SCAN, which the program refined. With G₁ and G₂ the perfect crystals' ballistic conductances, the specific resistance is 1/G − (1/G₁ + 1/G₂)/2, a formula that takes the arriving electrons' directions to be randomised. 1 fΩ m² is 10⁻¹⁵ Ω m².", "adhesion": "The work of adhesion parts two materials. A bare lead is left with a perfect, pure face, for which any atoms come from or go to its bulk, and a film stays on its other side. The stack has the same layers from both ends, so only its upper side was parted. Each half keeps the stack's plane lattice, and was shaken and relaxed by r²SCAN, with no search for reconstructions. The energies are single points with 22 k-points and 0.15 eV of smearing, extrapolated to none, each with a search for lower electronic states, which tries other magnetic orders in r²SCAN only. PBEsol and RPBE use r²SCAN's structures, scaled evenly to their own mean volume of the two leads."}, "checks_and_errors": {"resistance": "This method missed its lab check. On sharp joins of 27 pairs of elemental metals, the main method differed from the resistances measured in cold, mostly sputtered multilayers by a factor of 1.8 on average, with 16 too high, and several off by over threefold. A magnet counted by a quarter of the sum of its two spins' resistances. Without the 4 pairs that mix most in those samples the mean factor was 1.6. Where two pairs' measurements differ by over 75%, it ordered them rightly 83% of the time. Through a layer of h-BN it was many orders of magnitude under the one measurement, whose transferred sheet may not have been in clean contact. We found no usable measurement for a conducting liner, a residue or a compound's join. As a second code, SIESTA with TBtrans repeated 88 of our smaller junctions in PBEsol, on the same structures and by the same formula. Of those, 53 had a liner or residue, and 81 were drawn at random. It gave no result on 2 more. It hadn't finished 2 more. Our DFT code's whole resistance differed from SIESTA's by a median 1.9%, and by at most 17%.", "adhesion": "Works of adhesion missed our lab check, on 12 similar pairs, nearly all with Cu. Clean cells at 0 K differed from the measurements, most of which were made hot, by 99% of their size on average (10 too high).", "our_tests_of_these_stacks": "In 12 stacks, longer leads with refined k-points moved the resistance by under 4%, but by 9% through graphene. In eight, denser k-points moved the work by under 1%. Relaxing 4 Å more of each lead moved the work by up to 3%, and the resistance by up to 4% in six joins and by 5, 9 and 21% through three crystalline films. In 11 such stacks drawn at random, a search of twice the effort from another seed found a form over 0.01 J/m² lower once, by 0.08 J/m². The match matters more: Mo(001) | TiN(001) | Mo(001) had about three times the resistance and twice the adhesion with Mo[100] along TiN[110], atom for atom, as with their cube axes aligned, at 8:9 cells. ", "limits": "The film has no vacancies or grain boundaries, and its atoms are at rest, so it lacks a real film's own resistivity, and its resistance needn't rise with its thickness. A real liner is often amorphous, off its formula or oxidised. A small repeat has no widely spaced misfit dislocations, and fixes the crystals' orientation and strain."}, "layers_in_r²SCAN": {"lower NiSi": {"crystal": "MnP type", "axes_of_its_indices_A": [5.1, 3.3, 5.6], "surface_cells": 3, "principal_strains_in_the_plane_percent": [0.4, -0.5], "strain_along_the_normal_percent": 0.1}, "Ta": {"crystal": "bcc", "surface_cells": 11, "principal_strains_in_the_plane_percent": [1.1, -0.7], "height_from_its_lowest_atom_to_its_highest_A": 7.3, "mean_and_largest_distance_of_an_atom_from_its_crystal's_site_A": [0.09, 0.2], "least_angle_between_its_closest_rows_and_those_of_the_crystal_below_deg": 7}, "upper NiSi": {"crystal": "MnP type", "axes_of_its_indices_A": [5.1, 3.3, 5.6], "surface_cells": 3, "principal_strains_in_the_plane_percent": [0.4, -0.5], "strain_along_the_normal_percent": 0.1, "least_angle_between_its_closest_rows_and_those_of_the_crystal_below_deg": 7}, "atoms_added_to_the_lower_and_the_upper_lead's_perfect_face": [4, 4]}, "resistance": {"by_method": {"r²SCAN": {"specific_resistance_fOhm_m2": 3.31, "conductance_per_fOhm_m2": 0.1966, "perfect_crystal's_ballistic_conductance_per_fOhm_m2": 0.563, "percent_of_channels_reflected": 65.1, "program's_estimate_of_the_k_sum's_error_in_the_conductance_percent": 0.7}, "PBEsol": {"specific_resistance_fOhm_m2": 3.15, "conductance_per_fOhm_m2": 0.204, "perfect_crystal's_ballistic_conductance_per_fOhm_m2": 0.572, "percent_of_channels_reflected": 64.3, "change_in_the_resistance_on_every_other_k_point_percent": 4.4}, "LAK": {"specific_resistance_fOhm_m2": 3.31, "conductance_per_fOhm_m2": 0.1955, "perfect_crystal's_ballistic_conductance_per_fOhm_m2": 0.553, "percent_of_channels_reflected": 64.6, "change_in_the_resistance_on_every_other_k_point_percent": 3.4}}, "range_across_methods_as_percent_of_their_mean": 4.8, "what_it_adds_to_a_via_of_10_by_10_nm_in_r²SCAN_ohm": 33.1}, "adhesion": {"Ta | upper NiSi": {"work_of_adhesion_J_m2": {"r²SCAN": 4.23, "PBEsol": 4.36, "RPBE": 3.56}, "work_functions_of_the_parted_faces_in_r²SCAN_eV": {"lower half": 4.84, "upper half": 4.84}}}, "other_low_forms": [{"r²SCAN_energy_over_the_given_form_J_m2": 0.03, "atoms_added_to_the_lower_and_the_upper_lead's_perfect_face": [2, 4], "r²SCAN_specific_resistance_fOhm_m2": 3.55}], "with_copper_for_comparison": {"Cu(111) | 4 atomic planes of Ta(110) | Cu(111)": {"specific_resistance_fOhm_m2": {"r²SCAN": 1.41, "PBEsol": 1.27, "LAK": 1.63}, "work_of_adhesion_J_m2": {"r²SCAN": 3.49, "PBEsol": 3.61, "RPBE": 2.76}}}, "bonds_and_charges_in_r²SCAN": {"lower NiSi | Ta": {"spacing_of_the_two_first_layers_A": 2.12, "their_ranges_of_heights_A": [0.62, 0.3], "pairs_of_the_two_materials": {"Si-Ta": {"shortest_A": 2.52, "within_3.07_A": {"per_nm2": 29.3, "mean_A": 2.74}}, "Ni-Ta": {"shortest_A": 2.55, "within_3.3_A": {"per_nm2": 23.5, "mean_A": 2.84}}}, "atoms_at_the_interface": {"lower NiSi": {"Si": {"atoms": 8, "mean_bader_charge_e": -0.04}, "Ni": {"atoms": 6, "mean_bader_charge_e": -0.67}}, "Ta": {"Ta": {"atoms": 11, "mean_bader_charge_e": 0.37}}}}, "Ta | upper NiSi": {"spacing_of_the_two_first_layers_A": 2.12, "their_ranges_of_heights_A": [0.3, 0.62], "pairs_of_the_two_materials": {"Ta-Si": {"shortest_A": 2.52, "within_3.07_A": {"per_nm2": 29.3, "mean_A": 2.74}}, "Ta-Ni": {"shortest_A": 2.55, "within_3.3_A": {"per_nm2": 23.5, "mean_A": 2.84}}}, "atoms_at_the_interface": {"Ta": {"Ta": {"atoms": 11, "mean_bader_charge_e": 0.37}}, "upper NiSi": {"Si": {"atoms": 8, "mean_bader_charge_e": -0.04}, "Ni": {"atoms": 6, "mean_bader_charge_e": -0.67}}}}, "the leads' deeper relaxed planes": {"lower NiSi": {"Ni": {"atoms": 20, "mean_bader_charge_e": -0.51}, "Si": {"atoms": 18, "mean_bader_charge_e": 0.57}}, "upper NiSi": {"Ni": {"atoms": 20, "mean_bader_charge_e": -0.51}, "Si": {"atoms": 18, "mean_bader_charge_e": 0.57}}}, "net_bader_charge_e_per_nm2": {"lower NiSi": -5.2, "Ta": 10.4, "upper NiSi": -5.2}}, "structure": {"about": "The relaxed slab. Its first 36 atoms and its next 36 are perfect crystal, which the lower and the upper lead continue.", "cell_A": [[5.5402, 0.0, 0.0], [0.0, 15.3888, 0.0], [0.0, 0.0, 46.0]], "atoms_A": [["Si", 3.426, 7.725, 9.847], ["Si", 3.426, 2.596, 9.847], ["Si", 3.426, 12.855, 9.847], ["Si", 1.585, 5.161, 9.847], ["Si", 1.585, 0.031, 9.847], ["Si", 1.585, 10.29, 9.847], ["Ni", 0.077, 8.602, 9.847], ["Ni", 0.077, 3.472, 9.847], ["Ni", 0.077, 13.731, 9.847], ["Ni", 4.934, 6.037, 9.847], ["Ni", 4.934, 0.907, 9.847], ["Ni", 4.934, 11.167, 9.847], ["Si", 0.656, 6.993, 8.173], ["Si", 0.656, 1.863, 8.173], ["Si", 0.656, 12.122, 8.173], ["Si", 4.355, 4.428, 8.173], ["Si", 4.355, 14.687, 8.173], ["Si", 4.355, 9.558, 8.173], ["Ni", 2.847, 6.116, 8.173], ["Ni", 2.847, 0.987, 8.173], ["Ni", 2.847, 11.246, 8.173], ["Ni", 2.164, 3.552, 8.173], ["Ni", 2.164, 13.811, 8.173], ["Ni", 2.164, 8.681, 8.173], ["Si", 3.426, 7.725, 6.5], ["Si", 3.426, 2.596, 6.5], ["Si", 3.426, 12.855, 6.5], ["Si", 1.585, 5.161, 6.5], ["Si", 1.585, 0.031, 6.5], ["Si", 1.585, 10.29, 6.5], ["Ni", 0.077, 8.602, 6.5], ["Ni", 0.077, 3.472, 6.5], ["Ni", 0.077, 13.731, 6.5], ["Ni", 4.934, 6.037, 6.5], ["Ni", 4.934, 0.907, 6.5], ["Ni", 4.934, 11.167, 6.5], ["Ni", 3.854, 12.086, 35.077], ["Ni", 3.854, 6.957, 35.077], ["Ni", 3.854, 1.827, 35.077], ["Ni", 4.536, 14.651, 35.077], ["Ni", 4.536, 9.521, 35.077], ["Ni", 4.536, 4.392, 35.077], ["Si", 0.504, 12.963, 35.077], ["Si", 0.504, 7.833, 35.077], ["Si", 0.504, 2.704, 35.077], ["Si", 2.345, 0.139, 35.077], ["Si", 2.345, 10.398, 35.077], ["Si", 2.345, 5.268, 35.077], ["Ni", 1.083, 14.572, 36.75], ["Ni", 1.083, 9.442, 36.75], ["Ni", 1.083, 4.313, 36.75], ["Ni", 1.766, 1.748, 36.75], ["Ni", 1.766, 12.007, 36.75], ["Ni", 1.766, 6.877, 36.75], ["Si", 3.275, 13.695, 36.75], ["Si", 3.275, 8.566, 36.75], ["Si", 3.275, 3.436, 36.75], ["Si", 5.115, 0.871, 36.75], ["Si", 5.115, 11.13, 36.75], ["Si", 5.115, 6.001, 36.75], ["Ni", 3.854, 12.086, 38.423], ["Ni", 3.854, 6.957, 38.423], ["Ni", 3.854, 1.827, 38.423], ["Ni", 4.536, 14.651, 38.423], ["Ni", 4.536, 9.521, 38.423], ["Ni", 4.536, 4.392, 38.423], ["Si", 0.504, 12.963, 38.423], ["Si", 0.504, 7.833, 38.423], ["Si", 0.504, 2.704, 38.423], ["Si", 2.345, 0.139, 38.423], ["Si", 2.345, 10.398, 38.423], ["Si", 2.345, 5.268, 38.423], ["Ta", 0.907, 1.808, 18.812], ["Ta", 3.535, 3.28, 18.871], ["Ta", 0.496, 4.695, 18.958], ["Ta", 2.952, 6.054, 19.034], ["Ta", 5.406, 7.426, 18.993], ["Ta", 2.395, 8.819, 18.887], ["Ta", 5.146, 10.221, 19.022], ["Ta", 2.104, 11.62, 19.034], ["Ta", 4.49, 12.99, 19.052], ["Ta", 1.379, 14.382, 19.117], ["Ta", 3.793, 0.41, 18.884], ["Ta", 4.982, 2.517, 21.195], ["Ta", 1.949, 3.92, 21.249], ["Ta", 4.48, 5.323, 21.304], ["Ta", 1.45, 6.73, 21.328], ["Ta", 3.965, 8.146, 21.286], ["Ta", 0.996, 9.519, 21.29], ["Ta", 3.499, 10.923, 21.352], ["Ta", 0.463, 12.325, 21.392], ["Ta", 2.98, 13.715, 21.395], ["Ta", 5.449, 15.142, 21.334], ["Ta", 2.444, 1.139, 21.224], ["Ta", 3.465, 3.233, 23.532], ["Ta", 0.429, 4.635, 23.571], ["Ta", 2.933, 6.039, 23.633], ["Ta", 5.504, 7.412, 23.637], ["Ta", 2.479, 8.828, 23.595], ["Ta", 4.989, 10.235, 23.619], ["Ta", 1.98, 11.638, 23.674], ["Ta", 4.486, 13.041, 23.729], ["Ta", 1.485, 14.419, 23.7], ["Ta", 4.02, 0.415, 23.59], ["Ta", 0.949, 1.843, 23.529], ["Ta", 1.824, 3.938, 25.889], ["Ta", 4.322, 5.337, 25.901], ["Ta", 1.533, 6.739, 26.036], ["Ta", 4.063, 8.132, 25.931], ["Ta", 0.977, 9.504, 25.89], ["Ta", 3.433, 10.863, 25.965], ["Ta", 0.394, 12.278, 26.052], ["Ta", 3.022, 13.749, 26.111], ["Ta", 0.135, 15.148, 26.04], ["Ta", 2.55, 1.176, 25.807], ["Ta", 4.979, 2.568, 25.871], ["Si", 1.153, 1.992, 27.826], ["Si", 0.361, 7.97, 28.11], ["Si", 1.146, 13.441, 28.223], ["Si", 2.354, 5.186, 28.161], ["Si", 1.674, 11.01, 28.039], ["Si", 4.224, 1.024, 27.838], ["Ni", 2.253, -0.006, 28.231], ["Ni", 2.563, 8.792, 27.89], ["Ni", 5.058, 10.104, 27.989], ["Ni", 5.104, 2.658, 29.454], ["Ni", 3.977, 6.725, 28.245], ["Ni", 4.603, 14.295, 28.448], ["Si", 3.107, 3.463, 30.148], ["Si", 3.537, 8.337, 29.886], ["Si", 3.25, 13.748, 30.119], ["Si", 5.145, 6.123, 30.035], ["Si", 5.303, 11.112, 30.202], ["Si", 5.069, 0.569, 30.093], ["Ni", 1.077, 4.464, 30.046], ["Ni", 1.132, 9.375, 29.969], ["Ni", 1.073, 14.476, 30.281], ["Ni", 1.8, 6.878, 29.844], ["Ni", 1.707, 12.125, 30.205], ["Ni", 1.735, 1.672, 30.111], ["Si", 0.532, 2.783, 31.68], ["Si", 0.623, 7.834, 31.644], ["Si", 0.424, 12.908, 31.853], ["Si", 2.349, 5.337, 31.699], ["Si", 2.308, 10.369, 31.725], ["Si", 2.377, 0.163, 31.759], ["Ni", 3.872, 1.845, 31.675], ["Ni", 3.902, 6.977, 31.754], ["Ni", 3.804, 12.08, 31.785], ["Ni", 4.531, 4.457, 31.704], ["Ni", 4.567, 9.462, 31.672], ["Ni", 4.518, 14.634, 31.864], ["Si", 3.298, 3.45, 33.383], ["Si", 3.292, 8.576, 33.386], ["Si", 3.226, 13.67, 33.454], ["Si", 5.139, 6.008, 33.413], ["Si", 5.094, 11.078, 33.41], ["Si", 5.119, 0.927, 33.396], ["Ni", 1.095, 4.32, 33.384], ["Ni", 1.09, 9.404, 33.402], ["Ni", 1.074, 14.589, 33.41], ["Ni", 1.782, 6.876, 33.403], ["Ni", 1.751, 11.962, 33.437], ["Ni", 1.766, 1.774, 33.379], ["Ni", 3.264, 3.104, 27.884], ["Si", 4.057, 12.174, 28.118], ["Si", 5.411, 4.439, 27.988], ["Ni", 3.304, 10.539, 29.627], ["Si", 2.776, 13.566, 17.097], ["Si", 3.568, 7.588, 16.814], ["Si", 2.782, 2.116, 16.701], ["Si", 1.574, 10.374, 16.761], ["Si", 2.256, 4.548, 16.884], ["Si", 5.244, 14.535, 17.087], ["Ni", 1.675, 0.175, 16.692], ["Ni", 1.366, 6.765, 17.034], ["Ni", 4.412, 5.455, 16.934], ["Ni", 4.366, 12.9, 15.469], ["Ni", 5.495, 8.831, 16.679], ["Ni", 4.866, 1.264, 16.475], ["Si", 0.822, 12.095, 14.776], ["Si", 0.395, 7.221, 15.036], ["Si", 0.68, 1.811, 14.804], ["Si", 4.326, 9.435, 14.889], ["Si", 4.167, 4.446, 14.721], ["Si", 4.401, 14.989, 14.831], ["Ni", 2.853, 11.094, 14.878], ["Ni", 2.798, 6.183, 14.954], ["Ni", 2.856, 1.082, 14.643], ["Ni", 2.131, 8.68, 15.08], ["Ni", 2.223, 3.432, 14.718], ["Ni", 2.194, 13.886, 14.813], ["Si", 3.398, 12.775, 13.244], ["Si", 3.307, 7.725, 13.279], ["Si", 3.506, 2.65, 13.071], ["Si", 1.581, 10.221, 13.225], ["Si", 1.622, 5.189, 13.198], ["Si", 1.552, 0.007, 13.164], ["Ni", 0.058, 13.713, 13.248], ["Ni", 0.028, 8.581, 13.169], ["Ni", 0.126, 3.478, 13.138], ["Ni", 4.94, 11.101, 13.22], ["Ni", 4.904, 6.097, 13.252], ["Ni", 4.952, 0.924, 13.06], ["Si", 0.632, 12.108, 11.541], ["Si", 0.638, 6.983, 11.537], ["Si", 0.704, 1.889, 11.47], ["Si", 4.331, 9.55, 11.511], ["Si", 4.377, 4.48, 11.514], ["Si", 4.351, 14.631, 11.527], ["Ni", 2.835, 11.238, 11.539], ["Ni", 2.841, 6.155, 11.522], ["Ni", 2.856, 0.969, 11.513], ["Ni", 2.148, 8.683, 11.52], ["Ni", 2.179, 3.596, 11.486], ["Ni", 2.164, 13.785, 11.544], ["Ni", 0.665, 12.456, 17.04], ["Si", 5.412, 3.384, 16.805], ["Si", 4.056, 11.12, 16.936], ["Ni", 0.626, 5.019, 15.296]]}, "run_times": ["r²SCAN relaxation of a bulk crystal, in our DFT code, 2 runs (1 to 8 atoms): 12 to 23 s each on 16 vCPUs (AMD EPYC).", "r²SCAN relaxation of the bulk crystals on their common plane lattice, in our DFT code (8 atoms): 118 s on 16 vCPUs (AMD EPYC).", "search for the stack's forms with the learned potentials PET-MAD-XS and PET-MAD, 8 runs (216 to 220 atoms): 868 to 6,304 s each on 16 vCPUs (AMD EPYC, Intel Xeon).", "r²SCAN relaxation of the stack, in our DFT code, 6 runs (216 to 222 atoms): 32 to 39 s each on one H200.", "r²SCAN single point of a strained bulk crystal, in our DFT code (8 atoms): 46 s on 16 vCPUs (AMD EPYC).", "r²SCAN single point, in our DFT code, 4 runs (84 to 220 atoms): 34 to 125 s each on one H200.", "r²SCAN relaxation of one of the parted halves, in our DFT code, 2 runs (84 to 132 atoms): 14 to 24 s each on one H200.", "PBEsol relaxation of a bulk crystal, in our DFT code (8 atoms): 32 s on 16 vCPUs (AMD EPYC).", "PBEsol single point, in our DFT code, 3 runs (84 to 220 atoms): 27 to 63 s each on one H200.", "RPBE relaxation of a bulk crystal, in our DFT code (8 atoms): 24 s on 16 vCPUs (AMD EPYC).", "RPBE single point, in our DFT code, 3 runs (84 to 220 atoms): 25 to 70 s each on one H200.", "PBEsol single point of a strained bulk crystal, in our DFT code (8 atoms): 43 s on 16 vCPUs (AMD EPYC).", "RPBE single point of a strained bulk crystal, in our DFT code (8 atoms): 24 s on 16 vCPUs (AMD EPYC).", "r²SCAN transmission in our DFT code, 3 runs (362 to 364 atoms): 167 to 701 s each on one H200.", "PBEsol transmission in our DFT code (364 atoms): 108 s on one H200.", "LAK transmission in our DFT code (364 atoms): 343 s on one H200."]}